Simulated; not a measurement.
{"formula": "TiNb2AlB8", "space_group": "P6/mmm", "property": "electric field gradients and quadrupole couplings", "method": {"name": "r²SCAN", "program": "dft", "known_error": "In our tests on 74 crystals, 83 quadrupole couplings of various elements lay typically 10% from the measured ones, and within 25% four times in five, though small ones can be far off."}, "notes": ["The gradients are for atoms at rest. Vzz is the tensor's principal value of largest size. A coupling is the size of eQVzz/h, for the isotope's tabulated quadrupole moment Q (Stone, IAEA, INDC(NDS)-0833, 2021). A site's number counts its element's sites in the structure's order."], "caution": "Some of these results are doubtful; see the notes after them.", "values": {"sites": {"Ti": {"Vzz_1e21_V_per_m2": 2.41, "asymmetry": 0.0, "isotope": "49Ti", "quadrupole_coupling_size_MHz": 14.4, "highest_NQR_line_MHz": 3.08}, "Nb": {"Vzz_1e21_V_per_m2": 3.65, "asymmetry": 0.0, "isotope": "93Nb", "quadrupole_coupling_size_MHz": 28.2, "highest_NQR_line_MHz": 4.7}, "Al": {"Vzz_1e21_V_per_m2": 0.85, "asymmetry": 0.0, "Vzz_axis": "along c", "isotope": "27Al", "quadrupole_coupling_size_MHz": 3.01, "highest_NQR_line_MHz": 0.902}, "B1": {"Vzz_1e21_V_per_m2": 0.2, "asymmetry": 0.0, "isotope": "11B", "quadrupole_coupling_size_MHz": 0.2, "highest_NQR_line_MHz": 0.1}, "B2": {"Vzz_1e21_V_per_m2": 0.62, "asymmetry": 0.0, "isotope": "11B", "quadrupole_coupling_size_MHz": 0.605, "highest_NQR_line_MHz": 0.303}}}, "structure": {"cell": {"a": 3.032, "c": 13.386}, "sites": [["Ti", "1a", 0, 0, 0], ["Nb", "2e", 0, 0, 0.2445], ["Al", "1b", 0, 0, 0.5], ["B", "4h", "1/3", "2/3", 0.119], ["B", "4h", "1/3", "2/3", 0.3791]], "relaxed_in": "r²SCAN", "starting_structure": "a calculated one, made by putting other elements into a structure from the Materials Project or the Crystallography Open Database and relaxing it with the learned potential PET-OMat"}, "ground_state": {"method": "r²SCAN", "program": "dft", "energy_above_hull_meV_per_atom": 23, "magnetic_order": "none"}, "notes_on_the_results": {"notes": ["By Löwdin's projections, Al's p orbital along the axis of Vzz holds 0.41 electrons, and the two across it 0.49 each on average. These counts move charge from anions to cations, so they compare only between sites with like neighbours, and to about 0.03 electron. In our tests an imbalance of under 0.2 electron followed the gradient poorly.", "At Ti, Nb, B1 and B2, a coarser mesh of k-points may change the gradient by up to a quarter, or by 0.04 × 10²¹ V/m² where it is small."]}, "run_times": {"this_property": ["r²SCAN single point with electric field gradients (12 atoms, 2,205 k-points): 6 s on 16 vCPUs (AMD EPYC).", "r²SCAN single point with electric field gradients (12 atoms, 1,024 k-points): 11 s on 4 vCPUs (AMD EPYC).", "r²SCAN single point (12 atoms, 1,024 k-points): 12 s on 4 vCPUs (AMD EPYC).", "Together these used 3.1 vCPU-minutes."]}}